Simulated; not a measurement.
{"formula": "Rb2Tl3AgBr6", "space_group": "C2/m", "property": "electric field gradients and quadrupole couplings", "method": {"name": "r²SCAN+rVV10", "program": "dft", "known_error": "In our tests on 74 crystals, 83 quadrupole couplings of various elements lay typically 10% from the measured ones, and within 25% four times in five, though small ones can be far off."}, "notes": ["The gradients are for atoms at rest. Vzz is the tensor's principal value of largest size. A coupling is the size of eQVzz/h, for the isotope's tabulated quadrupole moment Q (Stone, IAEA, INDC(NDS)-0833, 2021). A site's number counts its element's sites in the structure's order.", "Spin–orbit coupling is left out, which can move the gradients at and beside Tl. In our tests it moved some heavy elements' by next to nothing, and Bi's in Bi₂Se₃ by over half.", "We haven't compared a gradient at Tl1 and Tl2 with measurement, so the known error doesn't cover it.", "The remaining notes are on the crystal's structure and ground state.", "r²SCAN+rVV10 puts Cu's and Ag's filled d levels too high, so such a compound's gap is typically 1 to 2 eV too narrow, and can close.", "With spin–orbit coupling a gap in r²SCAN+rVV10 is usually too narrow, so it needn't be nearer the real one than the gap without."], "caution": "Some of these results are doubtful; see the notes after them.", "values": {"sites": {"Rb": {"Vzz_1e21_V_per_m2": 0.98, "asymmetry": 0.93, "isotope": "87Rb", "quadrupole_coupling_size_MHz": 3.18, "highest_NQR_line_MHz": 1.8}, "Tl1": {"Vzz_1e21_V_per_m2": -7.19, "asymmetry": 0.06}, "Tl2": {"Vzz_1e21_V_per_m2": 4.04, "asymmetry": 0.46}, "Ag": {"Vzz_1e21_V_per_m2": 5.57, "asymmetry": 0.16}, "Br1": {"Vzz_1e21_V_per_m2": -2.72, "asymmetry": 0.7, "Vzz_axis": "at 76° to its shortest bond (to Ag)", "isotope": "79Br", "quadrupole_coupling_size_MHz": 20.3, "highest_NQR_line_MHz": 10.9}, "Br2": {"Vzz_1e21_V_per_m2": 8.21, "asymmetry": 0.27, "Vzz_axis": "towards a neighbouring Ag", "isotope": "79Br", "quadrupole_coupling_size_MHz": 61.3, "highest_NQR_line_MHz": 31.0}}}, "structure": {"cell": {"a": 8.01, "b": 13.567, "c": 8.067, "beta": 109.02}, "sites": [["Rb", "4g", 0, 0.161, 0], ["Tl", "2c", 0, 0, 0.5], ["Tl", "4h", 0, 0.3226, 0.5], ["Ag", "2b", 0, 0.5, 0], ["Br", "4i", 0.2816, 0, 0.2648], ["Br", "8j", 0.2176, 0.3537, 0.2259]], "relaxed_in": "r²SCAN+rVV10", "starting_structure": "a calculated one from the Alexandria database"}, "ground_state": {"method": "r²SCAN+rVV10", "program": "dft", "energy_above_hull_meV_per_atom": 48, "magnetic_order": "none"}, "notes_on_the_results": {"notes": ["By Löwdin's projections, Br1's p orbital along the axis of Vzz holds 1.85 electrons, and the two across it 1.83 each on average; Br2's p orbital along the axis of Vzz holds 1.81 electrons, and the two across it 1.86 each on average. These counts move charge from anions to cations, so they compare only between sites with like neighbours, and to about 0.03 electron. In our tests an imbalance of under 0.2 electron followed the gradient poorly.", "Where the asymmetry is near 1, Vzz's sign and axis say little."]}, "run_times": {"this_property": ["r²SCAN+rVV10 single point with electric field gradients (12 atoms, 96 k-points): 15 s on 16 vCPUs (Intel Xeon).", "r²SCAN+rVV10 single point (12 atoms, 96 k-points): 18 s on 16 vCPUs (Intel Xeon).", "Together these used 8.8 vCPU-minutes."]}}